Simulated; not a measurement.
{"formula": "Zr2Cu", "space_group": "I4/mmm", "property": "dilute substitutional solute", "of": {"solute": "Si"}, "method": {"name": "r²SCAN supercell, relaxed in a fixed cell and corrected for its strain", "program": "dft", "known_error": "In pure non-magnetic metals, plain r²SCAN missed 22 measured heats of solution by 0.13 eV on average and up to 0.5, 32 changes of volume by 0.6 Å³ and up to 3.8, with transition metals' the worst, and 18 bindings with a vacancy by 0.07 eV and up to 0.2, and all three heats at saturation were 0.3 to 0.7 eV too high; no compound was checked."}, "notes": ["One atom of Si took the place of one of Cu or Zr in a supercell of 54 atoms that repeats every 9.7 Å, and the atoms were relaxed in the fixed cell. Each of two unlike sites was calculated."], "caution": "The crystal's structure or ground state is in some doubt; see the notes after the results.", "values": {"replaces": "Cu", "heat_of_solution_from_its_element_eV": -1.23, "chemical_potential_of_the_replaced_atom_for_that_heat_from_its_element_eV": -0.38, "heat_of_solution_at_saturation_eV": 1.25, "change_of_volume_Å3_per_solute_atom": 2.7}, "structure": {"cell": {"a": 3.218, "c": 11.191}, "sites": [["Zr", "4e", 0, 0, 0.3463], ["Cu", "2a", 0, 0, 0]], "relaxed_in": "r²SCAN", "starting_structure": "a measured one from the Crystallography Open Database"}, "ground_state": {"method": "r²SCAN", "program": "dft", "energy_above_hull_meV_per_atom": 0, "magnetic_order": "none"}, "notes_on_the_results": {"notes": ["Its heat of solution on Cu is −1.23 eV, counted from Si (space group Fd-3m), so dissolving it gives off heat. That is for the growth of the host that favours the solute most, with a chemical potential, counted from the element at 0 K, of −0.38 eV for Cu, in equilibrium with elemental Zr. The heat would be −0.42 eV on Zr, in the growth that favours each. So those differences needn't be site preferences. The Si prefers the site of Cu to that of Zr by 0.86 eV where the host is grown poorest in Cu, and the site of Cu to that of Zr by 0.69 eV where it is poorest in Zr. At saturation the heat on Cu is 1.25 eV, with chemical potentials, counted from the elements at 0 K, of −2.37 eV for Si and −0.27 eV for Cu, in equilibrium with solid Zr₂Si from the Materials Project. The higher the heat at saturation, the less dissolves.", "With the Si on Cu, relaxing moves the nearest atoms: 8 Zr by under 0.01 Å; 4 Cu by 0.16 Å outwards. The Si stays on the site, and as nearest neighbours has 8 Zr at 2.86 Å and 4 Cu at 3.38 Å. By the cell's stress and the host's bulk modulus, each atom of Si would swell the crystal by 2.7 Å³, or 14% of a mean atom's volume. This state has no moments, and no run started with one on the solute.", "On Zr the Si would change the volume by −12.5 Å³, and has 4 Cu at 2.66 Å and 8 Zr at 2.93 to 3.16 Å.", "No site between the atoms was calculated. Each cell was relaxed again after the Si had been pushed 0.3 Å off its place, so that no symmetry could hold it. That gained no more than 0.02 eV. A lower form may still have been missed. Zero-point motion and the entropy of vibrations are left out.", "The remaining notes are on the crystal's structure and ground state.", "Learned potentials relaxed some other structures of this formula and put them higher, and DFT didn't calculate them, so one may still be lower."]}, "run_times": {"this_property": ["Choice of a supercell: 4 s on 16 vCPUs (AMD EPYC).", "r²SCAN single point, 3 runs (3 atoms, 2,700 k-points): 9 to 13 s each on 4 vCPUs (AMD EPYC), summing to 32 s.", "r²SCAN single point, 4 runs (54 atoms): from 29 s (3×3×3 k-mesh, spin-polarised) to 2.0 min (150 k-points) on 16 vCPUs (AMD EPYC), summing to 4.8 min.", "r²SCAN relaxation in a fixed cell, 6 runs (54 atoms, 3×3×3 k-mesh): from 29 s (6 steps) to 2.2 min (5 steps) on 16 vCPUs (AMD EPYC), summing to 6.0 min.", "Together these used 2.9 vCPU-hours.", "Its runs, timed or not, include those on the perfect crystal, but not any shared ones behind its elements' energies and its competing phases."]}}